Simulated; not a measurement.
{"formula": "Ba3As2P", "space_group": "P-62m", "property": "Seebeck coefficient against doping and temperature", "of": {"carriers": "holes"}, "method": {"name": "Boltzmann equation at a constant relaxation time, on HSE06's bands with spin–orbit coupling, as our own script fitted them to its levels and r²SCAN's", "program": "The DFT code and BoltzTraP2 26.3.1", "known_error": "In our tests on 16 doped crystals with gaps under 1 eV in r²SCAN, it missed 66 measured coefficients by 20 μV/K in the median, and nine in ten by under 70."}, "notes": ["BoltzTraP2 interpolated the bands from 132 k-points that symmetry leaves distinct, and misses further points near the edges by about 2 meV.", "Each mass is that of one parabolic band with as many holes and the same conductivity or Seebeck coefficient. Those are of the holes alone, and count the undoped crystal's own among them.", "The values without an axis are for grains of all orientations side by side.", "While one sign of carrier conducts, the coefficient depends on how the relaxation time changes with energy, and not on its length. The second set of values has scattering in proportion to the density of states, which in doped crystals missed measurements by more, nearly always falling short, and sometimes had the wrong sign.", "Doping only moves the Fermi level in the static crystal's bands, which is crude at 10²¹ per cm³. Phonon drag and polarons are left out, and whether the crystal can be so doped or so heated isn't calculated."], "caution": "Some of these results are doubtful; see the notes after them.", "values": {"net_doping_per_cm3": [1e+18, 1e+19, 1e+20, 1e+21], "seebeck_coefficient_microvolt_per_K": {"300 K": [471, 278, 119, 67], "600 K": [627, 431, 249, 132], "900 K": [-50, 513, 342, 181]}, "seebeck_coefficient_with_scattering_by_density_of_states_microvolt_per_K": {"300 K": [400, 208, 41, -68], "600 K": [520, 325, 136, -15], "900 K": [-431, 340, 214, 44]}, "seebeck_coefficient_by_axis_microvolt_per_K": {"a": {"300 K": [463, 269, 111, 82], "600 K": [627, 431, 252, 145], "900 K": [284, 534, 351, 192]}, "c": {"300 K": [478, 284, 124, 57], "600 K": [627, 431, 248, 123], "900 K": [-185, 499, 335, 172]}}, "conductivity_over_relaxation_time_1e18_per_ohm_m_s": {"300 K": [0.031, 0.3, 2.3, 8.4], "600 K": [0.014, 0.14, 1.3, 7.1], "900 K": [0.02, 0.083, 0.78, 5.9]}, "conductivity_over_relaxation_time_by_axis_1e18_per_ohm_m_s": {"a": {"300 K": [0.02, 0.19, 1.4, 4.9], "600 K": [0.009, 0.088, 0.77, 4.4], "900 K": [0.0086, 0.052, 0.5, 3.8]}, "c": {"300 K": [0.052, 0.51, 4.2, 15], "600 K": [0.026, 0.25, 2.2, 12], "900 K": [0.043, 0.15, 1.4, 10]}}, "undoped_seebeck_coefficient_microvolt_per_K": {"600 K": -642, "900 K": -506}, "undoped_seebeck_coefficient_with_scattering_by_density_of_states_microvolt_per_K": {"600 K": -760, "900 K": -531}, "undoped_seebeck_coefficient_by_axis_microvolt_per_K": {"a": {"600 K": -396, "900 K": -321}, "c": {"600 K": -711, "900 K": -550}}, "undoped_conductivity_over_relaxation_time_1e18_per_ohm_m_s": {"600 K": 0.00082, "900 K": 0.035}, "undoped_conductivity_over_relaxation_time_by_axis_1e18_per_ohm_m_s": {"a": {"600 K": 0.00027, "900 K": 0.0099}, "c": {"600 K": 0.0019, "900 K": 0.084}}, "undoped_carriers_of_each_sign_per_cm3": {"600 K": 7600000000000000.0, "900 K": 3.8e+17}, "fermi_level_below_the_valence_band_top_eV": {"300 K": [-0.08, -0.01, 0.07, 0.18], "600 K": [-0.25, -0.13, 0.0, 0.14], "900 K": [-0.45, -0.28, -0.1, 0.09]}, "conductivity_mass_in_electron_masses": {"300 K": [0.92, 0.95, 1.2, 3.4], "600 K": [1.9, 2.0, 2.2, 4.0], "900 K": [3.4, 3.4, 3.6, 4.8]}, "seebeck_mass_in_electron_masses": {"300 K": [0.84, 0.85, 0.96, 2.3], "600 K": [1.4, 1.4, 1.6, 2.6], "900 K": [2.1, 2.1, 2.2, 2.7]}, "highest_power_factor_over_relaxation_time_1e10_W_per_m_K2_s": {"300 K": 3.7, "600 K": 12, "900 K": 19}, "doping_at_that_power_factor_per_cm3": {"300 K": 1e+21, "600 K": 1e+21, "900 K": 1e+21}, "seebeck_coefficient_at_that_power_factor_microvolt_per_K": {"300 K": 67, "600 K": 132, "900 K": 181}, "with_a_coefficient_of_at_least_100_microvolt_per_K": {"highest_power_factor_over_relaxation_time_1e10_W_per_m_K2_s": {"300 K": 3.3}, "doping_at_that_power_factor_per_cm3": {"300 K": 6e+19}, "seebeck_coefficient_at_that_power_factor_microvolt_per_K": {"300 K": 146}}, "gap_of_these_bands_eV": 0.91}, "structure": {"cell": {"a": 8.61, "c": 6.492}, "sites": [["Ba", "3f", 0.2983, 0, 0], ["Ba", "3g", 0.6453, 0, 0.5], ["As", "4h", "1/3", "2/3", 0.1951], ["P", "2e", 0, 0, 0.3267]], "relaxed_in": "r²SCAN+rVV10", "starting_structure": "a calculated one from the Open Quantum Materials Database"}, "ground_state": {"method": "r²SCAN+rVV10", "program": "dft", "energy_above_hull_meV_per_atom": 9, "magnetic_order": "none"}, "notes_on_the_results": {"notes": ["The bands are r²SCAN's, corrected by a fit to HSE06's own levels at 34 k-points. Near the edges the fit misses a point that is left out of it by about 3 meV, on average.", "The bands have a gap of 0.91 eV, against a gap of 0.58 eV in r²SCAN with spin–orbit coupling. HSE06 was made self-consistent on a thin k-mesh, which can widen a narrow gap by about 0.05 eV.", "Within 0.3 eV of their top, the valence bands have maxima at Γ (one valley), at Γ (one valley, 0.14 eV lower), at A (one valley, 0.20 eV lower), at M (3 valleys, in one spin–orbit branch, 0.22 eV lower) and further off at other points. Valleys with a barrier of under 15 meV between them count as one. Where the coupling parts the spins, a valley that is named for a point may lie beside it.", "The undoped crystal's own electrons and holes change the coefficient by 10 μV/K or more up to 10¹⁹ per cm³ at 900 K, and the second set's often at heavier doping and lower temperature too. Those values, of which some even have their sign reversed, hang on the gap, and on giving electrons and holes the same relaxation time.", "The undoped values hang on the gap, and the coefficient above all on the assumption that electrons and holes have the same relaxation time. At 600 K they hold only for a perfect crystal, since a real one's defects can outnumber so few carriers. At 300 K the gap is too wide for the sums to give them.", "The highest power factor is sought among the dopings of 10¹⁷ to 10²¹ per cm³ that give the coefficient the carriers' own sign, and leave the Fermi level within 0.5 eV of the gap. At 300, 600 and 900 K it is still rising at one of those limits. At 300 K its coefficient is under 100 μV/K in size, so the carriers' own conduction of heat would leave a poor thermoelectric.", "The remaining notes are on the crystal's structure and ground state.", "At its size, the gap in r²SCAN+rVV10 is typically 20 to 40% too narrow, by our tests, and can be under half the real one."]}, "run_times": {"this_property": ["r²SCAN single point, 2 runs (12 atoms): 19 s (36 k-points) and 37 s (150 k-points) on 4 vCPUs (AMD EPYC).", "r²SCAN single point with band energies (12 atoms, 80 k-points, bands at 64 k-points): 19 s on 16 vCPUs (AMD EPYC).", "r²SCAN single point with band energies, 2 runs (12 atoms, 80 k-points): 16 s (bands at 6 k-points) and 18 s (bands at 13 k-points) on 4 vCPUs (AMD EPYC).", "r²SCAN+SOC single point with band energies, 8 runs (12 atoms, 80 k-points): from 14 s (bands at 4 k-points) to 78 s (bands at 76 k-points) on 16 vCPUs (AMD EPYC), summing to 4.2 min.", "Gaussian-process model of a hybrid's correction to the bands, 3 runs: 1 to 2 s each on 4 vCPUs (Intel Xeon), summing to 4 s.", "HSE06+SOC single point with band energies, 2 runs (12 atoms, 12 k-points, light settings): 4.2 min (bands at 12 k-points) and 6.3 min (bands at 18 k-points) on 32 vCPUs (AMD EPYC).", "BoltzTraP2, band interpolation and Boltzmann transport (12 atoms, 22 bands, 132 irreducible k-points): 9 s on 4 vCPUs (Intel Xeon).", "BoltzTraP2, band interpolation and search for valleys (12 atoms, 22 bands, 132 irreducible k-points): 6 s on 4 vCPUs (Intel Xeon).", "Together these used 6.9 vCPU-hours."]}}